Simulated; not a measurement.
{"formula": "ZnGa4Al", "space_group": "C2/c", "property": "relaxed structure and formation energy", "method": {"name": "r²SCAN", "program": "dft", "known_error": "On alloys and other crystals with few anions or none in our tests, it missed measured formation enthalpies by 0.05 eV per atom and volumes by 1.5% on average. Its competing phases and elements may have used any of our builds. Put on one zero, their energies agreed within 0.13 meV per atom in nine of ten, but about one magnetic run in fifty ended in another state."}, "notes": ["A learned potential took the relaxation's first steps, and DFT finished it. No distortion of lower symmetry was looked for, except any that an order of spins or orbitals brings, so the crystal may be unstable against one.", "The hull is built from a list of measured and predicted phases of these elements, in the same method. Most of those were relaxed by a learned potential and then loosely by DFT, which in a few left the potential's cell as it was.", "The states at the Fermi level are averaged over about 0.1 eV.", "A label such as Ga1 counts that element's sites, in the structure's order.", "The formation energy is relative to hcp Zn, α-Ga and fcc Al.", "Our list of phases has no other structure of this formula, so none was compared."], "values": {"formation_energy_eV_per_atom": 0.115, "energy_above_hull_meV_per_atom": 115, "cohesive_energy_eV_per_atom": 2.62, "band_gap_eV": 0.0, "states_at_fermi_level_per_eV_per_atom": 0.36, "unenhanced_sommerfeld_coefficient_mJ_per_K2_per_mol_of_atoms": 0.84, "density_g_per_cm3": 5.87, "volume_Å3_per_atom": 17.5, "magnetic_order": "none", "dimensions_of_bonding": 3, "is_polar": false, "nearest_neighbours_Å": {"Zn–Ga": 2.67, "Ga–Ga": 2.68, "Ga–Al": 2.71}, "neighbours": {"Zn": "8 Ga (6 at 2.67 to 2.83 and 2 at 3.28 Å) and 2 Al at 2.77 Å", "Ga1": "5 Ga at 2.68 to 3.14 Å, 2 Zn at 2.70 and 2.83 Å and 2 Al at 2.71 and 2.90 Å", "Ga2": "2 Zn at 2.67 and 3.28 Å, 6 Ga at 2.68 to 2.95 Å and 2 Al at 2.74 and 2.78 Å", "Al": "8 Ga at 2.71 to 2.90 Å and 2 Zn at 2.77 Å"}, "lowest_mixture_of_other_formulas": [{"formula": "Ga", "share_of_atoms": 0.667}, {"formula": "Al", "share_of_atoms": 0.167}, {"formula": "Zn", "share_of_atoms": 0.167}], "energy_above_that_mixture_meV_per_atom": 115}, "structure": {"cell": {"a": 5.532, "b": 14.583, "c": 5.642, "beta": 112.65}, "sites": [["Zn", "4e", 0, 0.1305, 0.25], ["Ga", "8f", 0.2512, 0.2903, 0.2581], ["Ga", "8f", 0.2614, 0.0276, 0.8074], ["Al", "4e", 0, 0.631, 0.25]], "relaxed_in": "r²SCAN", "before_relaxation": {"source": "a calculated one from the Alexandria database", "space_group": "C2/c", "cell": {"a": 5.674, "b": 15.187, "c": 5.715, "beta": 117.83}, "sites": [["Zn", "4e", 0, 0.125, 0.25], ["Ga", "8f", 0.248, 0.2832, 0.2495], ["Ga", "8f", 0.2489, 0.0332, 0.7519], ["Al", "4e", 0, 0.6249, 0.25]]}}, "notes_on_the_results": {"notes": ["No moments survive from a start with parallel spins."]}, "run_times": {"relaxation_and_ground_state": ["The learned potential PET-MAD, first guess at the structure, which DFT may not use (12 atoms): 14 s on 4 vCPUs (AMD EPYC).", "r²SCAN single point, 2 runs (12 atoms): 14 s (192 k-points, light settings) and 19 s (48 k-points, spin-polarised) on 4 vCPUs (AMD EPYC).", "r²SCAN single point, 2 runs (12 atoms): 10 s (192 k-points, spin-polarised, light settings) and 14 s (480 k-points) on 16 vCPUs (AMD EPYC).", "r²SCAN relaxation, 2 runs (12 atoms): 27 s (240 k-points, 12 steps) and 44 s (480 k-points, 11 steps) on 16 vCPUs (AMD EPYC).", "r²SCAN single point with band energies (12 atoms, 240 k-points, bands at 321 k-points): 16 s on 16 vCPUs (AMD EPYC).", "Together these used 33 vCPU-minutes."]}}